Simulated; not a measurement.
{"property": "formation energy and charge levels of a defect in a 2D semiconductor or insulator", "host": "monolayer WS₂ (2H) under 2% biaxial tension", "formula": "WS2", "defect": "Cr on a site of W", "symbol": "Cr_W", "series": ["Atoms on a site of W, in monolayer WS₂ under 2% biaxial tension, with what is put in changing", "Cr_W in monolayer WS₂, with the biaxial strain changing"], "method": "Plane-wave PAW DFT in our DFT code, on a free-standing monolayer that repeats only in its plane, with no symmetry and no vibrations. r²SCAN+rVV10 made 70 rough relaxations in a cell of 48 sites at one k-point, from different sites, remade bonds, random moves and net spins, and from the lowest neutral shapes among 120 relaxations in a learned potential. The search had no starts from the learned potential PET-MAD. In 3,051 other cases its starts gave a neutral form over 0.1 eV (4% of a typical gap) below the other first starts' in 1.0%, and such a form of another defect in 2.4%. That test covered only neutral states. r²SCAN+rVV10 relaxed the lowest few at each charge in the main cell of 108 sites at Γ, and HSE06, which has no dispersion here, relaxed the lowest few of those, and each charge's shape at the next. r²SCAN+rVV10 also tried HSE06's lowest. rev-vdW-DF2 relaxed only r²SCAN+rVV10's lowest, or failing that HSE06's. Each of these three functionals has its own lattice, which is strained and held. Forces were brought under 0.025 eV/Å. The charges from −2 to +2 were tried. The screened hybrid is a single point on HSE06's structure. It is r²SCAN with a share of exact exchange that follows the sheet's calculated screening, from 6% at short range to 100% at long range. Spin–orbit coupling is only in the values that name it, which are single points with any moment along the normal. Each listed charge's lowest state in the main cell was tested by our DFT code's search for lower electronic states. A charged cell is corrected to a lone defect by our own form of the dielectric-slab correction (after Komsa and others, Phys. Rev. X 4, 031044), with r²SCAN+rVV10's static polarisabilities and the far atoms' potentials.", "lab_check_and_known_error": "This kind missed its lab check for levels, sites and ionisation energies, and passed it for the type of doping. The levels were measured by tunnelling in Mo and W dichalcogenides on substrates, while these sheets are free, and are themselves uncertain by 0.1 to 0.35 eV. With spin–orbit shifts added, HSE06's one-electron levels missed 21 measured depths by 0.30 eV on average (14% of the gap, against a mark of 10%), mostly by being shallower, and ordered 87% of clearly different pairs rightly. Its charge transition levels missed 12 by 0.29 eV (15%), the screened hybrid's by 0.27 (14%), and both ordered only 55% rightly. HSE06 had the measured type of doping in 24 of 26 cases, and the site, shape or spin in 10 of 14, some of them measured on thicker crystals, and two hosts' ionisation energies missed by 3% on average. Before doubtful measurements were set aside those were 25 of 29, 10 of 15 and, for three hosts, 6%. No formation energy was checked against a measurement. In r²SCAN+rVV10, and mostly in Mo and W dichalcogenides, a cell about twice as large moved formation energies and levels by 0.02 eV on average (under 1% of the mean energy or gap), though a shallow carrier's can move by 0.2. In that functional VASP repeated 49 formation energies to 0.02 eV on average (0.7% of their mean size), and 99 levels to under 0.01 eV (0.3% of the gap). In 59 cases from across this kind, a search with three times the starts found an HSE06 state that was over 0.1 eV lower (4% of a typical gap) at 10 of 195 charges, by up to 0.85 eV, though at none in a Mo or W dichalcogenide.", "definitions": "A defect counts as named while its guests stay near their sites and no other atom leaves its own by most of a bond. Other defects of the same atoms, such as swaps, weren't searched in full. Charge transition levels are thermodynamic, between the lowest shapes and spins found at each charge, and include the weakly screened energy of charging a sheet in vacuum. Of the band gaps, only the screened hybrid's and G₀W₀'s have that energy too, so a level just beyond another method's edge (a negative depth) can be inside a free sheet's gap. The screened hybrid's depths can be a few tenths of an eV too large, as its gap is mostly wider than G₀W₀'s and lacks spin–orbit coupling. A substrate or a dielectric would narrow the gap, and make donors and acceptors shallower. A carrier spreads over the cell if its mean weight on the outer half of the atoms is over 60% of that on all. A charge that is only such a carrier isn't counted, and a method that doesn't hold a charge has no value for its levels. A defect that is positive at mid-gap acts as a donor, and one that is negative as an acceptor, while a neutral one may still be a deep trap. There two charges are given where a level lies within 0.1 eV, and a neutral defect's spread carrier counts as given up. The screening length is 2π times the in-plane polarisability. One-electron levels are Kohn–Sham eigenvalues above that method's valence band, aligned by the far atoms with no charge correction. They're among the ten bands on either side of the last filled one, less those that spread over the cell. Without spin or spin–orbit coupling each holds two electrons. HSE06's solid reservoirs have r²SCAN+rVV10's cells, which are scaled to its own minimum unless they hold layers, chains or molecules. In a limit that is rich in one of the host's elements, the monolayer sets the other's, and no further compound is considered. A method in which the monolayer is unstable against its elements has no such limits. Heights count from the bent sheet, and nearest atoms are in Å from the defect's middle, with z along the normal. Moments are Hirshfeld's. A small v is a vacancy.", "notes": ["The functionals differ over magnetic metals, and HSE06 suits them least, so formation energies from metallic Cr are less sure, though the levels don't rest on that. In HSE06, r²SCAN+rVV10 and rev-vdW-DF2 that metal has 3.2, 2.4 and 0.7 μB, and a cohesion of 2.8, 3.7 and 4.3 eV an atom.", "Cr_W(+1) has opposed moments in HSE06, which favours them, so it may be a broken-symmetry stand-in for the true spin state.", "Cr_W(0) has opposed moments in HSE06, which favours them, so it may be a broken-symmetry stand-in for the true spin state. Its largest moment is 2.1 μB there, and 1.2 in r²SCAN+rVV10.", "Cr_W(0) ended with other moments in rev-vdW-DF2 than it started with.", "Cr_W(-1) has opposed moments in HSE06, which favours them, so it may be a broken-symmetry stand-in for the true spin state. Its largest moment is 2.2 μB there, and 1.6 in r²SCAN+rVV10.", "Cr_W(-1) ended with other moments in rev-vdW-DF2 than it started with.", "At the charge +2, HSE06 didn't hold a further hole at the defect.", "In HSE06 the level to the charge -2 lies well inside the conduction band, and isn't listed.", "In the screened hybrid the charge +1 is stable over less than 0.15 eV, which is within the method's error."], "host_values": {"lattice_constants_Å": {"HSE06": [3.222], "r²SCAN+rVV10": [3.233], "rev-vdW-DF2": [3.237]}, "bonds_in_HSE06_Å": {"W–S": [2.41]}, "band_gap_eV": {"HSE06": 1.87, "screened hybrid": 2.42, "r²SCAN+rVV10": 1.47, "rev-vdW-DF2": 1.45, "r²SCAN+rVV10 with spin–orbit coupling": 1.43}, "valence_band_from_the_vacuum_eV": {"HSE06": -6.02, "screened hybrid": -6.32, "r²SCAN+rVV10": -5.82, "rev-vdW-DF2": -5.87, "r²SCAN+rVV10 with spin–orbit coupling": -5.79}, "static_screening_length_in_r²SCAN+rVV10_Å": 39.2, "formation_energy_eV_per_formula_unit": {"HSE06": -2.7, "r²SCAN+rVV10": -2.51, "rev-vdW-DF2": -2.45}}, "formation_energy_when_neutral_eV": {"from bcc Cr and bcc W": {"HSE06": 1.63, "r²SCAN+rVV10": 0.98, "rev-vdW-DF2": 0.69}, "on the two limits": "They are lower bounds, since a guest's own compounds with the host's elements may form first, which can raise them by several eV.", "W-rich, with Cr from bcc Cr": {"HSE06": 1.63, "r²SCAN+rVV10": 0.98, "rev-vdW-DF2": 0.69}, "S-rich, with Cr from bcc Cr": {"HSE06": -1.07, "r²SCAN+rVV10": -1.53, "rev-vdW-DF2": -1.77}}, "charge_with_the_Fermi_level_at_mid_gap": {"HSE06": "0", "screened hybrid": "0", "r²SCAN+rVV10": "0", "rev-vdW-DF2": "0"}, "charges_stable_within_the_gap": {"HSE06": [0, -1], "screened hybrid": [1, 0, -1]}, "charge_transition_levels": [{"transition": "(+1/0)", "from_the_vacuum_eV": {"HSE06": -6.22, "screened hybrid": -6.23}, "above_the_valence_band_eV": {"HSE06": -0.2, "screened hybrid": 0.09}, "below_the_conduction_band_eV": {"HSE06": 2.07, "screened hybrid": 2.33}}, {"transition": "(0/-1)", "from_the_vacuum_eV": {"HSE06": -4.5, "screened hybrid": -4.45, "r²SCAN+rVV10": -4.41, "rev-vdW-DF2": -4.27, "r²SCAN+rVV10 with spin–orbit coupling": -4.41}, "above_the_valence_band_eV": {"HSE06": 1.52, "screened hybrid": 1.87, "r²SCAN+rVV10": 1.41, "rev-vdW-DF2": 1.59, "r²SCAN+rVV10 with spin–orbit coupling": 1.39}, "below_the_conduction_band_eV": {"HSE06": 0.35, "screened hybrid": 0.55, "r²SCAN+rVV10": 0.06, "rev-vdW-DF2": -0.14, "r²SCAN+rVV10 with spin–orbit coupling": 0.04}}], "agreement_of_the_methods": "HSE06, r²SCAN+rVV10 and rev-vdW-DF2 agree on the sign of the formation energy from the elements, and span 0.94 eV, or 58% of the largest. HSE06, screened hybrid, r²SCAN+rVV10 and rev-vdW-DF2 agree on its charge at mid-gap. From the vacuum, the 2 functionals' (+1/0) levels span 0.01 eV, or 1% of HSE06's gap. From the vacuum, the 4 functionals' (0/-1) levels span 0.23 eV, or 12% of HSE06's gap.", "states": [{"charge": 1, "method": "HSE06", "net_spin_μB": 1, "structure": "One Cr lies on a site of W, with 6 S at 2.38 Å and 6 W at 3.25 Å.", "largest_moments_μB": ["Cr 2.22", "W -0.15", "W -0.14", "W -0.14", "W -0.14", "W -0.14", "W -0.14"], "Bader_charges_e": ["Cr +1.25"], "one_electron_levels_in_the_gap_eV": {"HSE06": ["1.31 (×3): up, empty, 52% on W, 33% on S, 15% on Cr", "0.28: down, empty, 54% on W, 39% on S, 7% on Cr"]}, "charge_correction_eV": 0.73, "nearest_atoms": ["Cr 0.00 0.00 0.00", "S 1.60 -0.93 -1.49", "S 0.00 1.85 1.49", "S 0.00 1.85 -1.49", "S 1.60 -0.93 1.49", "S -1.60 -0.93 1.49", "S -1.60 -0.93 -1.49", "W -1.61 2.82 0.00", "W 1.64 -2.80 0.00", "W 3.25 -0.02 0.00", "W 1.61 2.82 0.00", "W -3.25 -0.02 0.00", "W -1.64 -2.80 0.00"]}, {"charge": 0, "method": "HSE06", "net_spin_μB": 0, "structure": "One Cr lies on a site of W, with 6 S at 2.37 Å and 6 W at 3.24 Å.", "largest_moments_μB": ["Cr 2.11", "W -0.23", "W -0.23", "W -0.23", "W -0.23", "W -0.23", "W -0.23"], "Bader_charges_e": ["Cr +1.25"], "one_electron_levels_in_the_gap_eV": {"HSE06": ["1.50: up, empty, 64% on W, 29% on S, 7% on Cr", "1.55 (×2): up, empty, 46% on W, 35% on S, 19% on Cr", "0.08: down, filled, 55% on W, 40% on S, 5% on Cr"], "r²SCAN+rVV10 with spin–orbit coupling": ["1.07: empty", "1.22: empty", "1.29: empty"]}, "nearest_atoms": ["Cr 0.00 0.00 0.00", "S 0.00 1.83 -1.50", "S 0.00 1.83 1.50", "S -1.59 -0.91 1.50", "S -1.59 -0.91 -1.50", "S 1.58 -0.92 1.50", "S 1.59 -0.92 -1.50", "W 1.62 -2.80 0.00", "W 3.24 -0.01 0.00", "W 1.61 2.81 0.00", "W -1.63 -2.80 0.00", "W -1.61 2.81 0.00", "W -3.24 -0.01 0.00"], "next_states_found": [{"higher_by_eV": {"HSE06": 0.55}, "net_spin_μB": 2, "structure": "One Cr lies 0.16 Å sideways from a site of W, with 6 S at 2.33 (×2) and 2.40 (×4) Å and 6 W at 3.12 (×2), 3.23 (×2) and 3.43 (×2) Å."}]}, {"charge": -1, "method": "HSE06", "net_spin_μB": 1, "structure": "One Cr lies 0.13 Å sideways from a site of W, with 6 S at 2.34 (×2) and 2.38 (×4) Å and 6 W at 3.14 (×2), 3.22 (×2) and 3.38 (×2) Å.", "largest_moments_μB": ["Cr 2.17", "W -0.20", "W -0.20", "W -0.19", "W -0.19", "S -0.06", "S -0.06"], "Bader_charges_e": ["Cr +1.27"], "one_electron_levels_in_the_gap_eV": {"HSE06": ["0.79: up, filled, 55% on W, 34% on S, 11% on Cr", "1.65: up, empty, 61% on W, 28% on S, 11% on Cr", "0.05: down, filled, 61% on W, 34% on S, 5% on Cr", "0.37: down, filled, 56% on W, 36% on S, 7% on Cr"], "r²SCAN+rVV10 with spin–orbit coupling": ["0.33: filled", "0.89: filled", "1.30: empty"]}, "charge_correction_eV": 0.76, "nearest_atoms": ["Cr 0.00 0.00 0.00", "S 0.14 1.86 1.48", "S 0.14 1.85 -1.48", "S 1.67 -0.81 -1.48", "S 1.67 -0.81 1.48", "S -1.54 -0.89 1.52", "S -1.54 -0.89 -1.52", "W -1.54 -2.74 0.00", "W -3.14 0.04 0.00", "W -1.48 2.86 0.00", "W 1.74 -2.71 0.00", "W 3.38 0.12 0.00", "W 1.79 2.87 0.00"], "next_states_found": [{"higher_by_eV": {"HSE06": 0.66}, "net_spin_μB": 3, "structure": "One Cr lies 0.15 Å sideways from a site of W, with 6 S at 2.35 (×2), 2.39 (×2) and 2.43 (×2) Å and 6 W at 3.11, 3.15, 3.27, 3.36 (×2) and 3.41 Å."}]}], "run_times": ["r²SCAN+rVV10 single point in our DFT code (48 atoms): 14 s on 4 vCPUs (AMD EPYC).", "r²SCAN+rVV10 rough relaxations of the search, up to eight in turn, in our DFT code, 18 runs (48 atoms): 34 to 1,655 s each on 4 vCPUs (AMD EPYC 9755).", "relaxations with a learned potential, and not DFT (48 atoms): 2 s on one shared H100.", "r²SCAN+rVV10 single point in our DFT code, 5 runs (108 atoms): 24 to 193 s each on 16 vCPUs (AMD EPYC, AMD EPYC 9755, Intel Xeon 6975P-C).", "r²SCAN+rVV10 relaxation in our DFT code, 8 runs (108 atoms): 78 to 299 s each on 16 vCPUs (AMD EPYC 9755).", "HSE06 single point in our DFT code (108 atoms): 12 s on one H200.", "HSE06 relaxation in our DFT code, 11 runs (108 atoms): 11 to 29 s each on one H100.", "HSE06 search for a lower electronic state in our DFT code, 4 runs (108 atoms): 35 to 40 s each on one H100.", "screened hybrid single point in our DFT code (108 atoms): 218 s on 32 vCPUs (AMD EPYC).", "screened hybrid single point with a search for a lower electronic state in our DFT code, 4 runs (108 atoms): 69 to 74 s each on one H100.", "rev-vdW-DF2 single point in our DFT code (108 atoms): 20 s on 16 vCPUs (AMD EPYC).", "rev-vdW-DF2 relaxation with a search for a lower electronic state in our DFT code, 4 runs (108 atoms): 171 to 286 s each on 16 vCPUs (AMD EPYC 9755, Intel Xeon 6975P-C).", "r²SCAN+rVV10 search for a lower electronic state in our DFT code, 3 runs (108 atoms): 324 to 795 s each on 16 vCPUs (AMD EPYC 9755).", "r²SCAN+rVV10 spin–orbit single point in our DFT code (108 atoms): 127 s on 32 vCPUs (Intel Xeon).", "r²SCAN+rVV10 spin–orbit single point with a search for a lower electronic state in our DFT code, 3 runs (108 atoms): 25 to 43 s each on one H100."]}